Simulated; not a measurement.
{"formula": "CuMg(SO4)2", "space_group": "P2_1/c", "property": "orbital make-up of the electronic states", "method": {"name": "r²SCAN+U (U = 3 eV on Cu), with Löwdin's projections of the states", "program": "our DFT code", "known_error": "In our tests on eleven compounds of Cr to Ni, VASP's U, which acts on other orbitals than our DFT code's, gave the d states 1 to 9 points more of the valence edge, in one made the lowest empty state another band's, and moved the d states' centre up by up to 0.4 eV and the anion's p down by up to 0.6 in the five where those were compared, while another choice of orbitals often changes a share by 10 to 60% of itself."}, "notes": ["Our DFT code projects the states on free atoms' orbitals, made orthogonal by Löwdin's method, and our own script averages over energy, so counts and shares are approximate.", "A shell's centre is the mean energy of the middle 80% of its filled states, over all its element's atoms, and its marks are the means around their 10% and 90% points. Its count includes its share of the bonds, so a formally empty shell has one too.", "What a shell has below the lowest energy that is counted, as in the 2s bands of N, O and F, is left out, so its count can be short.", "Energies are from the valence-band top, and states are counted down to −12 eV. A shell may have gaps between its marks, so its centre is a mean and needn't be a level. Weight in a distant band can pull a mark far out, and the centre too.", "The U lowers the filled states of the shell that it acts on and raises the empty ones, so these figures depend on its size.", "The shares of the highest filled and the lowest empty state are means over any states that are degenerate with them. Those within 0.3 eV can differ, since a flatter band nearby can outweigh that state.", "The rest of the states lies in shells that aren't named, such as most elements' outer s, or in no orbital, as between the atoms. Most metals' empty p shells aren't projected on, so their neighbours' counts and shares take in part of that weight.", "The remaining notes are on the crystal's structure and ground state.", "In our tests on ten oxides and oxychlorides of divalent Cu, the gap in r²SCAN with a U missed measured ones by 0.4 eV on average, and was from 1.0 too narrow to 0.4 too wide.", "r²SCAN+U can choose the wrong magnetic order, or give one to a crystal that really has none."], "caution": "The crystal's structure or ground state is in some doubt; see the notes after the results.", "structure": {"cell": {"a": 4.876, "b": 8.424, "c": 7.923, "beta": 121.84}, "sites": [["Cu", "2a", 0, 0, 0], ["Mg", "2d", 0.5, 0, 0.5], ["S", "4e", 0.1872, 0.1823, 0.7274], ["O", "4e", 0.1249, 0.638, 0.9444], ["O", "4e", 0.1922, 0.1382, 0.2444], ["O", "4e", 0.2393, 0.121, 0.9166], ["O", "4e", 0.4552, 0.1298, 0.7074]], "relaxed_in": "r²SCAN+U (U = 3 eV on Cu)", "starting_structure": "a calculated one from the Open Quantum Materials Database"}, "values": {"filled_shells": {"Cu 3d": {"electrons_per_atom": 9.2, "centre_eV": -3.24, "lower_mark_eV": -5.4, "upper_mark_eV": -1.6}, "S 3p": {"electrons_per_atom": 1.2, "centre_eV": -6.3, "lower_mark_eV": -7.4, "upper_mark_eV": -3.2}, "O 2p": {"electrons_per_atom": 5.0, "centre_eV": -3.06, "lower_mark_eV": -7.3, "upper_mark_eV": -0.5}}, "shares_within_0.3_eV_of_the_valence_band_top_percent": {"O 2p": 92, "Cu 3d": 6, "the rest": 1}, "shares_within_0.3_eV_of_the_conduction_band_bottom_percent": {"Cu 3d": 70, "O 2p": 22, "S 3p": 1, "the rest": 6}, "shares_of_the_highest_filled_state_percent": {"O 2p": 87, "Cu 3d": 11, "the rest": 1}, "shares_of_the_lowest_empty_state_percent": {"Cu 3d": 71, "O 2p": 20, "S 3p": 1, "the rest": 7}}, "ground_state": {"method": "r²SCAN+U", "program": "our DFT code", "energy_above_hull_meV_per_atom": 0, "magnetic_order": "antiferromagnetic"}, "notes_on_the_results": {"notes": ["The remaining notes are on the crystal's structure and ground state.", "The electrons with a U may settle in several states, and this is the lowest that a search found in this cell."]}, "run_times": {"this_property": ["Our DFT code, r²SCAN+U single point with density of states (24 atoms, 60 k-points, 756-point k-mesh for the density of states, spin-polarised): 2.4 min on 16 vCPUs (AMD EPYC)."]}}